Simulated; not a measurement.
{"formula": "C16H12N2O5Zn", "space_group": "P2_1", "property": "relaxed structure and formation energy", "method": {"name": "r²SCAN+rVV10", "program": "dft", "known_error": "On molecular and organic crystals with hydrogen in our tests, none with a Hubbard U, it put 14 formation energies 0.1 eV per atom below their measured enthalpies, and made volumes 5% too small, on average. Its competing phases and elements may have used any of our builds. Put on one zero, their energies agreed within 0.13 meV per atom in nine of ten, but about one magnetic run in fifty ended in another state."}, "notes": ["DFT took every step of the relaxation. No distortion of lower symmetry was looked for, except any that an order of spins or orbitals brings, so the crystal may be unstable against one.", "The hull is built from a list of measured and predicted phases of these elements, in the same method. Most of those were relaxed by a learned potential and then loosely by DFT, which in a few left the potential's cell as it was.", "The formation energy leaves out zero-point energy, which matters with so much hydrogen.", "An organic compound can lie far above the hull and still keep, since its bonds change only over high barriers.", "The groups are judged by their atoms' distances, and leave out bonds to metals.", "A label such as N1 counts that element's sites, in the structure's order.", "The formation energy is relative to N₂ molecules, H₂ molecules, hcp Zn, graphite and O₂ molecules.", "Our list of phases has no other structure of this formula, so none was compared.", "The gap in r²SCAN+rVV10 is typically 20 to 30% too narrow, by our tests."], "caution": "Some of these results are doubtful; see the notes after them.", "structure": {"cell": {"a": 10.053, "b": 6.975, "c": 9.998, "beta": 93.51}, "sites": [["N", "2a", 0.1088, -0.0054, 0.1508], ["N", "2a", 0.3464, 0.9826, 0.0421], ["H", "2a", -0.0928, -0.004, 0.7295], ["H", "2a", 0.0001, 0.5011, 0.6841], ["H", "2a", 0.1291, 0.3199, 0.5822], ["H", "2a", 0.189, 0.6582, 0.5739], ["H", "2a", 0.2224, 0.497, 0.0681], ["H", "2a", 0.2212, 0.4981, 0.8152], ["H", "2a", 0.1269, 0.9838, 0.6271], ["H", "2a", 0.422, 0.4619, 0.1863], ["H", "2a", 0.4504, 0.4727, 0.9369], ["H", "2a", 0.3771, 0.9687, 0.6577], ["H", "2a", 0.5047, 0.8464, 0.3613], ["H", "2a", 0.476, 0.5623, 0.6143], ["Zn", "2a", 0.3056, 0.9843, 0.2456], ["C", "2a", 0.0067, 0.4975, 0.7927], ["C", "2a", -0.0087, -0.0073, 0.9324], ["C", "2a", -0.0004, -0.0098, 0.7906], ["C", "2a", 0.1305, 0.4956, 0.0051], ["C", "2a", 0.1296, 0.497, 0.8673], ["C", "2a", 0.1092, -0.0087, 0.0162], ["C", "2a", 0.1938, 0.3723, 0.5074], ["C", "2a", 0.2275, 0.5569, 0.5028], ["C", "2a", 0.1198, 0.9837, 0.7351], ["C", "2a", 0.2412, 0.2252, 0.4154], ["C", "2a", 0.236, 0.9853, 0.958], ["C", "2a", 0.3226, 0.6464, 0.4116], ["C", "2a", 0.2412, 0.9806, 0.8172], ["C", "2a", 0.3681, 0.9723, 0.7653], ["C", "2a", 0.52, 0.4696, 0.1477], ["C", "2a", 0.4648, 0.9751, -0.0095], ["O", "2a", 0.2191, 0.0509, 0.4405], ["O", "2a", 0.2772, 0.704, 0.2982], ["O", "2a", 0.2994, 0.2743, 0.3116], ["O", "2a", 0.44, 0.6695, 0.4596], ["O", "2a", 0.5058, 0.9693, 0.3121]], "relaxed_in": "r²SCAN+rVV10", "before_relaxation": {"source": "a measured one from the Crystallography Open Database", "space_group": "P2_1", "cell": {"a": 9.991, "b": 7.295, "c": 10.295, "beta": 91.89}, "sites": [["N", "2a", 0.1172, 0, 0.1405], ["N", "2a", 0.3714, 0.9575, 0.0708], ["H", "2a", 0.0074, 0.0332, 0.7174], ["H", "2a", 0.0268, 0.5138, 0.7354], ["H", "2a", 0.0937, 0.3302, 0.5493], ["H", "2a", 0.148, 0.6161, 0.5489], ["H", "2a", 0.1646, 0.5525, 0.1018], ["H", "2a", 0.2022, 0.5455, 0.8853], ["H", "2a", 0.2198, 0.9917, 0.659], ["H", "2a", 0.3762, 0.3967, 0.1101], ["H", "2a", 0.4374, 0.4129, 0.8971], ["H", "2a", 0.4657, 0.9354, 0.726], ["H", "2a", 0.476, 0.8498, 0.38], ["H", "2a", 0.481, 0.5178, 0.601], ["Zn", "2a", 0.2978, 0.9713, 0.2623], ["C", "2a", 0.0089, 0.5157, 0.8234], ["C", "2a", 0.0381, 0.0207, 0.9153], ["C", "2a", 0.0741, 0.0181, 0.7817], ["C", "2a", 0.0934, 0.5385, 0.0421], ["C", "2a", 0.1153, 0.535, 0.914], ["C", "2a", 0.1405, 0.0012, 0.012], ["C", "2a", 0.1589, 0.3671, 0.4924], ["C", "2a", 0.1933, 0.5408, 0.4922], ["C", "2a", 0.2006, 0.9945, 0.7468], ["C", "2a", 0.218, 0.2252, 0.4068], ["C", "2a", 0.2765, 0.9786, 0.9743], ["C", "2a", 0.2961, 0.6331, 0.4126], ["C", "2a", 0.3069, 0.9734, 0.8419], ["C", "2a", 0.4411, 0.9412, 0.8122], ["C", "2a", 0.4651, 0.4185, 0.0908], ["C", "2a", 0.4972, 0.9279, 0.0374], ["O", "2a", 0.1898, 0.06, 0.4287], ["O", "2a", 0.2533, 0.7064, 0.3082], ["O", "2a", 0.2898, 0.2691, 0.3154], ["O", "2a", 0.4128, 0.6437, 0.4582], ["O", "2a", 0.4942, 0.9457, 0.3381]]}}, "values": {"formation_energy_eV_per_atom": -0.325, "energy_above_hull_meV_per_atom": 189, "cohesive_energy_eV_per_atom": 5.24, "band_gap_eV": 2.93, "gap_is_direct": false, "least_direct_gap_eV": 2.94, "density_g_per_cm3": 1.79, "volume_Å3_per_atom": 9.72, "magnetic_order": "none", "covalent_groups_of_non_metals_per_formula_unit": {"C12H8N2": 1, "C4H2O4": 1, "H2O": 1}, "dimensions_of_bonding": 1, "is_polar": true, "nearest_neighbours_Å": {"H–O": 0.99, "H–C": 1.08, "C–O": 1.26, "N–C": 1.32, "C–C": 1.33, "Zn–O": 2.05}, "neighbours": {"N1 and N2": "2 C at 1.32 to 1.35 Å (119° apart) and 1 Zn at 2.10 to 2.14 Å", "H1, H2, H3, H4, H5, H6, H7, H8, H9 and H10": "1 C at 1.08 to 1.09 Å", "H11 and H12": "1 O at 0.99 Å, facing 1 O at 1.73 to 1.74 Å (O–H···O 157 to 165°)", "Zn": "4 O at 2.05 to 2.23 Å and 2 N at 2.10 and 2.14 Å", "C1 and C16": "1 H at 1.08 to 1.09 Å, 1 N at 1.32 to 1.33 Å and 1 C at 1.40 Å (N–C–C 123°)", "C2 and C13": "3 C at 1.41 to 1.43 Å", "C3, C4, C5, C7, C9, C14 and C15": "1 H at 1.08 to 1.09 Å and 2 C at 1.33 to 1.48 Å (C–C–C 119 to 124°)", "C6 and C11": "1 N at 1.35 Å and 2 C at 1.41 to 1.43 Å", "C8": "1 H at 1.09 Å and 2 C at 1.33 and 1.50 Å (C–C–C 127°)", "C10 and C12": "2 O at 1.26 to 1.27 Å (121 to 126° apart) and 1 C at 1.48 to 1.50 Å", "O1, O2 and O3": "1 C at 1.26 to 1.27 Å and 1 Zn at 2.05 to 2.23 Å (C–O–Zn 87 to 119°)", "O4": "1 C at 1.26 Å", "O5": "2 H at 0.99 Å (102° apart) and 1 Zn at 2.08 Å"}, "lowest_mixture_of_other_formulas": [{"formula": "C", "share_of_atoms": 0.431}, {"formula": "(NH4)2CO3·H2O", "space_group": "Pnma", "share_of_atoms": 0.236, "formation_energy_eV_per_atom": -0.855, "structure_is_from": "OQMD"}, {"formula": "NH3·H2O", "space_group": "Pbca", "share_of_atoms": 0.194, "formation_energy_eV_per_atom": -0.675}, {"formula": "H2O", "space_group": "R-3", "share_of_atoms": 0.083, "formation_energy_eV_per_atom": -1.067, "structure_is_from": "the Materials Project"}, {"formula": "ZnO", "space_group": "P6_3mc", "share_of_atoms": 0.056, "formation_energy_eV_per_atom": -1.665, "structure_is_from": "the Materials Project"}], "energy_above_that_mixture_meV_per_atom": 189}, "measured": ["The calculation began from the structure of COD 2206459 (Li et al., Acta Crystallographica E, 2005, doi:10.1107/S1600536805020271)."], "notes_on_the_results": {"notes": ["The crystal's relaxation moved far from the starting structure.", "Its volume ends 7% smaller than in the measured structure from which it began. The calculation leaves out thermal and zero-point expansion.", "The strongest bonds, judged by their lengths, form chains, and the shortest contact between those is H–O at 1.74 Å. Between atoms other than H it is O–O at 2.70 Å.", "Started from a learned potential's guess instead, DFT ends with 68 of the 72 atoms over 0.15 Å from the places that are given, by up to 1.05 Å for H, in a cell that is strained by up to 5%. That is 13 meV higher for all 72 atoms together, though on another k-mesh.", "No moments survive from a start with parallel spins.", "The band gap is indirect, from the zone-boundary point k = (0, 0, 0.5) to the zone-boundary point k = (0.5, 0.5, 0). The least direct gap lies at the zone-boundary point k = (0, 0, 0.5). Here k is in the reciprocal axes of the conventional cell."]}, "run_times": {"relaxation_and_ground_state": ["The learned potential PET-MAD, first guess at the structure, which DFT may not use (72 atoms): 47 s on 4 vCPUs (AMD EPYC).", "r²SCAN+rVV10 single point, 2 runs (72 atoms, 18 k-points, spin-polarised): 27 to 34 s each on 16 vCPUs (AMD EPYC).", "r²SCAN+rVV10 relaxation, 6 runs (72 atoms): from 21 s (18 k-points, 2 steps) to 74 s (18 k-points, 15 steps) on 16 vCPUs (AMD EPYC), summing to 4.8 min.", "r²SCAN+rVV10 single point with band energies, 2 runs (72 atoms, 18 k-points, bands at 60 k-points): 57 s each on 16 vCPUs (AMD EPYC).", "Together these used 2.1 vCPU-hours."]}}